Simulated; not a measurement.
{"title": "BCl₃(g) → BCl₂* + Cl*, at an adatom and the nearest rest atom (bare Ge and bare Ge) on Ge(111)-2×2 with adatoms", "sort": "dissociative adsorption", "process": "epitaxy on Ge from the vapour, or its doping, pretreatment or contamination", "equation": "BCl₃(g) → BCl₂* + Cl*", "surface": "Ge(111)-2×2 with adatoms: one adatom over a second-layer atom (the T4 site) and one rest atom in each 2×2 unit, as a model of the clean face's larger reconstruction. It is clean. The site is an adatom and the nearest rest atom (Ge and Ge), which are bare. In the equation, * marks a group on the surface.", "molecules": ["boron trichloride"], "series": [{"series": "dissociative adsorption, as the reaction changes (crystal: Ge; face: (111)-2×2 with adatoms; cover of the other sites: none; at an adatom and the nearest rest atom (bare Ge and bare Ge))", "what_changes": "the reaction", "here": "BCl₃(g) → BCl₂* + Cl*"}, {"series": "dissociative adsorption, as the crystal changes (reaction: BCl₃(g) → BCl₂* + Cl*; face: (111)-2×2 with adatoms; cover of the other sites: none; site: an adatom and the nearest rest atom)", "what_changes": "the crystal", "here": "Ge, at an adatom and the nearest rest atom (bare Ge and bare Ge)"}], "method": {"slab": "The slab has 8 atomic layers, and was built at the bulk's r²SCAN+rVV10 lattice constants. Its lowest two layers are held, as is the underside's ending of H. The top's reconstruction and cover were chosen, and weren't tested against others. For this record DFT relaxed all but the 36 held atoms of the slab's 111 (Ge₉₉H₁₂), in a periodic cell of 13.86 by 13.86 Å at 60° (1.66 nm²) that is 30 Å high.", "dft": "Plane-wave PAW DFT in our DFT code, with a cutoff of 510 eV (around which the plane waves fade out), a 2×2 mesh of k-points shifted from Γ by 0.5 and 0.5 of a step, Gaussian smearing of 0.02 eV and a dipole correction. Each gas is one molecule in a box, at the same cutoff. Structures were converged on r²SCAN+rVV10's own forces, to 0.03 eV/Å unless a doubt says otherwise, by our optimiser, in which a learned potential only chooses the next point. Each energy is then a single point with a search for lower electronic states, magnetic ones included. The values in HSE06-D3(BJ), rev-vdW-DF2 and RPBE are such single points on r²SCAN+rVV10's structures, and not those methods' own minima or saddles. RPBE has no dispersion term, so can put a state that dispersion binds, as it does a large adsorbed molecule, far too high.", "search": "Paths were searched with the potential PET-MAD (PET-MAD-S 1.6, learned from r²SCAN without spin), with D3(BJ) added. From 4 choices of reacting atoms it relaxed 97 poses with the bonds half made, tried to climb from 8 of them to saddles, and drove the bonds from 10 other starts, and found 14 paths, repeats included. The choices were of these sorts: BCl₂ goes to the Ge adatom and Cl to the Ge rest atom; BCl₂ goes to the Ge rest atom and Cl to the Ge adatom. 2 of the lowest paths were then tried in DFT. The record gives one that runs downhill from the gas if there is one, and otherwise the lowest, preferring those without side reactions. Each saddle has a negative curvature in DFT, and was followed down on both sides. A lower path, or another reaction altogether, may exist. Any barrier between the gas and the path's start wasn't searched for in DFT.", "zero_point_terms": "They are harmonic, from the vibrations of 15 atoms at and around the reacting bonds, with all the others held. Each is for r²SCAN+rVV10's own states, and needn't suit a method whose value is between others.", "warnings": "The optimiser's points go through the program's interface for dynamics, which can warn of a trajectory's energy whenever the search jumps to an unrelated structure. A real change of electronic state at a given structure shows against its single point, and is then listed as a doubt."}, "known_errors": ["This sort of step missed our check against measurements. Against 3 measured activation energies of hydrides' and HCl's sticking on Si(001) and Ge(001), with zero-point terms added and the lowest of our mechanisms for each, r²SCAN+rVV10 was off by 0.33 eV on average (98% of their mean size), and too low in each. On the same structures the error was 0.26 eV (77%) in HSE06-D3(BJ), 0.21 eV (62%) in rev-vdW-DF2, 0.19 eV (57%) in RPBE. An apparent activation energy of sticking is only a rough measure of the saddle's energy from the gas.", "In 94 random steps of this kind, a second search with two to four times the tries found a path more than 0.1 eV lower, or one with no barrier, in 6, where barriers averaged 1.0 eV. Six slower ones hadn't ended, and neither search can find a mechanism that wasn't among its routes.", "On our structures, mostly of non-metals, VASP's single points repeated 133 of r²SCAN+rVV10's barriers to 0.008 eV on average (1% of their mean size), and 159 reaction energies to 0.012 eV (1%). A finer k-mesh moved such values by under 0.01 eV on average (under 1%), and by 0.17 eV at most.", "Energies are electronic ones, extrapolated to no smearing, with no zero-point, thermal or entropy terms and no spin–orbit coupling. They hold for this slab and coverage, and the slab's size wasn't varied for this case."], "reacting_bonds": {"site_and_mechanism": "BCl₂ goes to the Ge rest atom and Cl to the Ge adatom", "bonds_to_form": ["B112–Ge3", "Cl113–Ge110"], "bonds_to_break": ["B112–Cl113"], "bonds_free_to_break_or_stay": ["Ge110–Ge4"]}, "outcome": "One saddle was found on the path.", "values": [{"quantity": "barrier", "definition": "The energy of the saddle less that of the path's start.", "eV": {"r²SCAN+rVV10": 0.41, "HSE06-D3(BJ)": 0.44, "rev-vdW-DF2": 0.44, "RPBE": 0.43}, "agreement": "The slab's 3 methods with dispersion span 0.03 eV, or 7% of r²SCAN+rVV10's value.", "zero_point_term_to_add_eV": {"r²SCAN+rVV10": -0.01}}, {"quantity": "saddle's energy from the gas", "definition": "The energy of the saddle less that of the reactants apart. It's negative where the saddle lies below the gas's level.", "eV": {"r²SCAN+rVV10": -0.6, "HSE06-D3(BJ)": -0.74, "rev-vdW-DF2": -0.4, "RPBE": 0.41}, "agreement": "The slab's 3 methods with dispersion agree on the sign, and span 0.34 eV, or 57% of r²SCAN+rVV10's value. RPBE, without dispersion, has the opposite sign to r²SCAN+rVV10.", "zero_point_term_to_add_eV": {"r²SCAN+rVV10": 0.0}}, {"quantity": "reverse barrier", "definition": "The energy of the saddle less that of the path's end.", "eV": {"r²SCAN+rVV10": 0.38, "HSE06-D3(BJ)": 0.42, "rev-vdW-DF2": 0.28, "RPBE": 0.57}, "agreement": "The slab's 3 methods with dispersion span 0.14 eV, or 37% of r²SCAN+rVV10's value.", "zero_point_term_to_add_eV": {"r²SCAN+rVV10": -0.02}}, {"quantity": "adsorption energy", "definition": "The energy of the path's start less that of the reactants apart. It's negative where the gas binds. In that state Ge3–B112 formed already, though none of the step's bonds has parted. Only places near the reacting sites were searched.", "eV": {"r²SCAN+rVV10": -1.0, "HSE06-D3(BJ)": -1.18, "rev-vdW-DF2": -0.84, "RPBE": -0.03}, "agreement": "The slab's 3 methods with dispersion agree on the sign, and span 0.34 eV, or 34% of r²SCAN+rVV10's value.", "zero_point_term_to_add_eV": {"r²SCAN+rVV10": 0.01}}, {"quantity": "reaction energy", "definition": "The energy of the path's end less that of the reactants apart. It's negative where the step releases energy. The product is the minimum in which this path ends, and may not be the lowest.", "eV": {"r²SCAN+rVV10": -0.97, "HSE06-D3(BJ)": -1.16, "rev-vdW-DF2": -0.69, "RPBE": -0.17}, "agreement": "The slab's 3 methods with dispersion agree on the sign, and span 0.47 eV, or 48% of r²SCAN+rVV10's value. RPBE, without dispersion, has the same sign as r²SCAN+rVV10.", "zero_point_term_to_add_eV": {"r²SCAN+rVV10": 0.02}}], "rate_constants": {"about": "log₁₀ of rates in s⁻¹ over one saddle at one site, by harmonic transition-state theory. Each takes its method's energies, and r²SCAN+rVV10's quantum vibrations of the atoms that the zero-point terms cover, with those under 50 cm⁻¹ raised to that. The spread is that of the methods with dispersion. It isn't the whole error, since tunnelling, other paths, anharmonic motion and the other atoms' entropy are left out. None is given where a barrier is too low for the theory, or from a molecule that the method binds by under 3kT. They haven't been checked against measurements, and aren't rates of growth or etching.", "tables": [{"of": "From the gas over the saddle. It's for a free site and an ideal gas at 1 Torr, and holds while adsorbed molecules mostly desorb again. None is given where they would mostly fill the site.", "rates": [{"celsius": 300, "log10_per_second": {"r²SCAN+rVV10": null, "HSE06-D3(BJ)": null, "rev-vdW-DF2": 4.4, "RPBE": -2.7}}, {"celsius": 400, "log10_per_second": {"r²SCAN+rVV10": null, "HSE06-D3(BJ)": null, "rev-vdW-DF2": 4.0, "RPBE": -2.1}}, {"celsius": 500, "log10_per_second": {"r²SCAN+rVV10": null, "HSE06-D3(BJ)": null, "rev-vdW-DF2": 3.7, "RPBE": -1.6}}]}, {"of": "From the path's start over the saddle. The molecule can desorb instead, so this doesn't rank gases by how readily they react.", "rates": [{"celsius": 300, "log10_per_second": {"r²SCAN+rVV10": 9.2, "HSE06-D3(BJ)": 8.9, "rev-vdW-DF2": 9.0, "RPBE": null}, "spread_in_decades": 0.3}, {"celsius": 400, "log10_per_second": {"r²SCAN+rVV10": 9.8, "HSE06-D3(BJ)": 9.5, "rev-vdW-DF2": 9.5, "RPBE": null}, "spread_in_decades": 0.3}, {"celsius": 500, "log10_per_second": {"r²SCAN+rVV10": 10.2, "HSE06-D3(BJ)": 9.9, "rev-vdW-DF2": 10.0, "RPBE": null}, "spread_in_decades": 0.3}]}, {"of": "Backwards from the path's end over the saddle.", "rates": [{"celsius": 300, "log10_per_second": {"r²SCAN+rVV10": 9.2, "HSE06-D3(BJ)": 8.8, "rev-vdW-DF2": 10.0, "RPBE": 7.5}, "spread_in_decades": 1.2}, {"celsius": 400, "log10_per_second": {"r²SCAN+rVV10": 9.7, "HSE06-D3(BJ)": 9.4, "rev-vdW-DF2": 10.4, "RPBE": 8.2}, "spread_in_decades": 1.0}, {"celsius": 500, "log10_per_second": {"r²SCAN+rVV10": 10.1, "HSE06-D3(BJ)": 9.8, "rev-vdW-DF2": 10.7, "RPBE": 8.8}, "spread_in_decades": 0.9}]}]}, "states": {"about": "All of these are r²SCAN+rVV10's, unless a key names another method. An atom's number is its place in the cell, and a bonded neighbour is any atom within about 1.3 times the sum of the covalent radii, which at a saddle can be a mere contact. Energies count from the surface before the step, with any arriving gas far away. An imaginary wavenumber is from DFT's curvature along a direction that the optimiser's model gave, so its size is a lower limit. Bader's charges are left out where their basins were doubtful, and on a slab with covalent bonds between like atoms, where their signs can mislead. Löwdin's are on another scale, and are too positive by the electrons that their orbitals miss, as their mean shows. A slab's gap and edges are those of the whole thin slab at its k-points, surface states and underside included, so they aren't the material's own. Those points omit Γ, so they can overstate even the slab's gap, and serve only to compare states. Where a molecule has no bound empty level, its LUMO is a state of its box. The dipole is the whole cell's, and is positive where its positive end is on top.", "in_order": [{"state": "the surface before the step", "is": "a minimum", "lengths_Å": {"Ge110–Ge4": 2.63}, "bonded_neighbours_Å": {"Ge3": "Ge14 2.48, Ge17 2.48, Ge15 2.48", "Ge4": "Ge16 2.49, Ge13 2.50, Ge18 2.50, Ge110 2.63", "Ge110": "Ge16 2.59, Ge2 2.62, Ge4 2.63, Ge6 2.63"}, "loewdin_charges_e": {"Ge3": -0.09, "Ge4": 0.03, "Ge110": 0.11, "mean of all atoms": 0.03}, "gap_eV": {"r²SCAN+rVV10": 0.6, "HSE06-D3(BJ)": 0.87}, "band_edges_from_the_vacuum_eV": {"r²SCAN+rVV10": {"highest_filled": -4.81, "lowest_empty": -4.21}, "HSE06-D3(BJ)": {"highest_filled": -4.88, "lowest_empty": -4.01}}, "dipole_e_Å": -0.26}, {"state": "the arriving gas", "is": "a molecule of BCl₃", "lengths_Å": {"B112–Cl113": 1.74}, "bonded_neighbours_Å": {"B112": "Cl113 1.74, Cl114 1.74, Cl115 1.74", "Cl113": "B112 1.74"}, "loewdin_charges_e": {"B112": 0.2, "Cl113": 0.01, "mean of all atoms": 0.06}, "homo_lumo_gap_eV": {"r²SCAN+rVV10": 5.6, "HSE06-D3(BJ)": 6.52}}, {"state": "the path's start", "is": "a minimum", "energy_eV": -1.0, "lengths_Å": {"B112–Ge3": 2.13, "Cl113–Ge110": 3.7, "B112–Cl113": 1.85, "Ge110–Ge4": 2.65}, "bonded_neighbours_Å": {"Ge3": "B112 2.13, Ge14 2.43, Ge17 2.43, Ge15 2.43", "Ge4": "Ge16 2.49, Ge13 2.50, Ge18 2.50, Ge110 2.65", "Ge110": "Ge6 2.61, Ge16 2.61, Ge2 2.62, Ge4 2.65", "B112": "Cl113 1.85, Cl114 1.85, Cl115 1.85, Ge3 2.13", "Cl113": "B112 1.85"}, "loewdin_charges_e": {"Ge3": 0.14, "Ge4": 0.02, "Ge110": 0.18, "B112": -0.03, "Cl113": -0.13, "mean of all atoms": 0.03}, "gap_eV": {"r²SCAN+rVV10": 0.6, "HSE06-D3(BJ)": 0.88}, "dipole_e_Å": -0.91}, {"state": "the saddle", "is": "a saddle", "energy_eV": -0.6, "lengths_Å": {"B112–Ge3": 2.08, "Cl113–Ge110": 2.36, "B112–Cl113": 2.47, "Ge110–Ge4": 3.12}, "angles_deg": {"Cl113–B112–Ge3": 105, "B112–Cl113–Ge110": 124, "Ge4–Ge110–Cl113": 174}, "imaginary_wavenumber_per_cm": 157, "bonded_neighbours_Å": {"Ge3": "B112 2.08, Ge14 2.43, Ge17 2.43, Ge15 2.45", "Ge4": "Ge16 2.45, Ge13 2.49, Ge18 2.49", "Ge110": "Cl113 2.36, Ge6 2.57, Ge2 2.58, Ge16 2.83", "B112": "Cl114 1.77, Cl115 1.77, Ge3 2.08", "Cl113": "Ge110 2.36"}, "loewdin_charges_e": {"Ge3": 0.13, "Ge4": 0.01, "Ge110": 0.24, "B112": 0.0, "Cl113": -0.22, "mean of all atoms": 0.03}, "gap_eV": {"r²SCAN+rVV10": 0.57, "HSE06-D3(BJ)": 0.84}, "dipole_e_Å": -0.64}, {"state": "the path's end", "is": "a minimum", "energy_eV": -0.97, "lengths_Å": {"B112–Ge3": 2.06, "Cl113–Ge110": 2.2, "B112–Cl113": 4.67, "Ge110–Ge4": 2.64}, "bonded_neighbours_Å": {"Ge3": "B112 2.06, Ge14 2.43, Ge17 2.43, Ge15 2.44", "Ge4": "Ge16 2.47, Ge13 2.51, Ge18 2.52, Ge110 2.64", "Ge110": "Cl113 2.20, Ge6 2.62, Ge2 2.62, Ge4 2.64, Ge16 2.85", "B112": "Cl114 1.75, Cl115 1.75, Ge3 2.06", "Cl113": "Ge110 2.20"}, "loewdin_charges_e": {"Ge3": 0.09, "Ge4": 0.0, "Ge110": 0.31, "B112": 0.02, "Cl113": -0.25, "mean of all atoms": 0.03}, "gap_eV": {"r²SCAN+rVV10": 0.54, "HSE06-D3(BJ)": 0.81}, "dipole_e_Å": -0.55}]}, "structures": {"about": "Positions in Å of the reacting groups and the atoms that hold them, with the vacuum along +z. The slab is periodic in its plane, so two bonded atoms may be printed a cell apart. The minima and saddles are r²SCAN+rVV10's.", "the path's start": "Ge2 9.31 0.10 18.06; Ge3 5.77 2.00 18.38; Ge4 12.59 2.00 18.05; Ge6 9.31 3.92 18.04; Ge13 13.76 -0.14 17.52; Ge14 6.90 0.05 17.46; Ge15 3.52 2.01 17.46; Ge16 10.40 2.01 16.88; Ge17 6.89 3.96 17.46; Ge18 13.76 4.15 17.51; Ge110 10.37 2.02 19.49; B112 5.76 2.00 20.51; Cl113 7.18 3.05 21.06; Cl114 4.14 2.70 21.05; Cl115 5.96 0.25 21.05", "the saddle": "Ge2 9.31 0.13 18.07; Ge3 5.83 2.00 18.33; Ge4 12.60 2.00 18.07; Ge6 9.30 3.89 18.07; Ge13 13.77 -0.12 17.52; Ge14 6.91 0.02 17.44; Ge15 3.52 2.01 17.49; Ge16 10.43 2.01 16.92; Ge17 6.91 4.00 17.44; Ge18 13.77 4.13 17.52; Ge110 9.94 2.01 19.71; B112 5.73 2.00 20.41; Cl113 8.08 2.01 21.16; Cl114 5.22 3.51 21.19; Cl115 5.24 0.48 21.19", "the path's end": "Ge2 9.36 0.17 18.11; Ge3 5.80 2.00 18.24; Ge4 12.50 2.00 18.10; Ge6 9.36 3.84 18.11; Ge13 13.73 -0.11 17.54; Ge14 6.95 0.01 17.46; Ge15 3.48 2.01 17.47; Ge16 10.38 2.01 16.82; Ge17 6.94 4.00 17.46; Ge18 13.73 4.12 17.54; Ge110 10.37 2.01 19.67; B112 5.86 2.00 20.30; Cl113 10.25 2.01 21.87; Cl114 5.89 3.50 21.18; Cl115 5.90 0.50 21.18"}, "run_times": ["relaxations with the learned potential PET-MAD and D3(BJ) (111 atoms): 57 s on 8 vCPUs (AMD EPYC).", "search for the step's paths with the learned potential PET-MAD and D3(BJ) (115 atoms): 1,563 s on 16 vCPUs (AMD EPYC).", "r²SCAN+rVV10 relaxation in our DFT code, with the learned potential PET-MAD choosing the steps, 3 runs (111 to 115 atoms): 97 to 261 s each on 16 vCPUs (AMD EPYC).", "r²SCAN+rVV10 single point in our DFT code, with a search for lower electronic states, 6 runs (111 to 115 atoms): 331 to 1,267 s each on 16 vCPUs (AMD EPYC, Intel Xeon, Intel Xeon Platinum 8259CL).", "r²SCAN+rVV10 relaxation of a molecule in our DFT code, with the learned potential PET-MAD choosing the steps (4 atoms): 14 s on 8 vCPUs (AMD EPYC).", "r²SCAN+rVV10 single point of a molecule in our DFT code, with a search for lower electronic states (4 atoms): 15 s on 8 vCPUs (AMD EPYC).", "r²SCAN+rVV10 search for saddles and their ends in our DFT code, with the learned potential PET-MAD choosing the steps (115 atoms): 1,954 s on 16 vCPUs (Intel Xeon).", "rev-vdW-DF2 single point of a molecule in our DFT code, with a search for lower electronic states (4 atoms): 17 s on 8 vCPUs (AMD EPYC).", "RPBE single point of a molecule in our DFT code, with a search for lower electronic states (4 atoms): 9 s on 8 vCPUs (AMD EPYC).", "HSE06-D3(BJ) single point of a molecule in our DFT code, with a search for lower electronic states (4 atoms): 21 s on 8 vCPUs (AMD EPYC).", "rev-vdW-DF2 single point in our DFT code, with a search for lower electronic states (111 atoms): 1,041 s on 16 vCPUs (Intel Xeon).", "RPBE single point in our DFT code, with a search for lower electronic states (111 atoms): 260 s on 16 vCPUs (AMD EPYC).", "HSE06-D3(BJ) single point in our DFT code, with a search for lower electronic states (111 atoms): 1,882 s on 32 vCPUs (Intel Xeon).", "rev-vdW-DF2 single points on 3 structures in our DFT code, with a search for lower electronic states (115 atoms): 1,467 s on 16 vCPUs (AMD EPYC).", "RPBE single points on 3 structures in our DFT code, with a search for lower electronic states (115 atoms): 1,600 s on 16 vCPUs (Intel Xeon).", "HSE06-D3(BJ) single points on 3 structures in our DFT code, with a search for lower electronic states (115 atoms): 118 s on one H100.", "r²SCAN+rVV10 force constants by finite differences in our DFT code, 4 runs (111 to 115 atoms): 2,016 to 7,985 s each on 16 vCPUs (AMD EPYC, AMD EPYC 9755, Intel Xeon Platinum 8259CL).", "r²SCAN+rVV10 force constants by finite differences in our DFT code (4 atoms): 60 s on 8 vCPUs (AMD EPYC)."]}